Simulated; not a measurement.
{"material": "amorphous Sn₆₅In₃₅ oxide", "family": "amorphous oxide semiconductors", "design": {"base": "In", "second": "Sn", "second_percent": 65, "third": null, "third_percent": 0, "fourth": null, "fourth_percent": 0}, "nominal_atomic_percent": {"In": 12.39, "O": 64.6, "Sn": 23.01}, "method": "One cell of this glass, which learned potentials quenched from the melt and DFT then relaxed. One cell's values scatter about the glass's. Springs kept the hot anions from pairing. So fast a quench leaves more disorder than a real glass has, and the composition may really crystallise or unmix. VASP then calculated the cells in r²SCAN+rVV10 at one k-point, without spin. A cell counts as relaxed if no force is over 0.15 eV/Å. A learned potential proposes how the ions follow a strain or a field, and directions in which it slides are pinned. That can leave one cell's modulus a fifth too high. The moduli are Voigt's averages, an upper bound. Neighbours are counted within 1.32 times the cation's usual distance to its three nearest anions, and their means are over the cations. The mean bond length averages each kind of bond's median. The formation energy is from the elements' crystals and molecules, whose runs had their own cutoff and k-meshes, with no correction. The electrons' responses are plain r²SCAN's. ε∞ is from our DFT code, by perturbation theory on a 3×3×3 mesh, with the cells as VASP had relaxed them. The ions' part of κ is VASP's, with Born charges from a finite field at one k-point. The spectrum is VASP's, of independent electrons on a 3×3×3 mesh, with the empty bands raised by HSE06's shift. Tauc's line is fitted where α is 30,000 to 200,000 per cm, and no gap is given where it ends well below the cells' lowest transitions. The index is at 633 nm, from our DFT code's ε∞, with that spectrum's dispersion.", "check_against_measurements": {"summary": "Against measurements on dense films and bulk glasses of oxides and oxynitrides, this method's mean error, and its root-mean-square error in a change, were: density 1% low and 5% (45 cases); Young's modulus 18% low and 21% (29 cases); index 1% high and 3% (34 cases); dielectric constant κ 3% low and 37% (76 cases); Tauc gap 13% low and 23% (31 cases, and 1 with no value). Over amorphous materials of all sorts, they were 1% high and 2% for 50 bond lengths, and 1% high and 13% for 53 coordination numbers. No formation energy or thermal conductivity was compared. Those cases had ε∞ from VASP's finite field at one k-point, so the index and κ with our DFT code's ε∞ haven't been compared with measurements.", "properties": {"density": {"bar": "met", "least_change_taken_as_resolved": "12%"}, "Young's modulus": {"bar": "missed, with an error in a change of 21% (23% among films), against a bar of 11% and 64% for predicting no change", "least_change_taken_as_resolved": "26%"}, "refractive index": {"bar": "missed, with an error in a change of 4.1% among films, against a bar of 3.5% and 19% for predicting no change", "least_change_taken_as_resolved": "7%"}, "dielectric constant κ": {"bar": "missed, with an error in a change of 37% (45% among films), against a bar of 15% and 90% for predicting no change", "least_change_taken_as_resolved": "57%"}, "mean bond length": {"bar": "missed, with an error in a change of 2.7% among films, against a bar of 2% and 22% for predicting no change", "least_change_taken_as_resolved": "4%"}, "mean coordination number": {"bar": "missed, with an error in a change of 13% (15% among films), against a bar of 10% and 69% for predicting no change", "least_change_taken_as_resolved": "17%"}}}, "atoms_in_the_cell": {"In": 12, "O": 62, "Sn": 22}, "density_g_per_cm3": 6.662, "youngs_modulus_gpa": 130.865, "mean_coordination": 5.882, "mean_bond_length_angstrom": 2.093, "formation_energy_ev_per_atom": -1.786, "static_dielectric_constant": 16.17, "refractive_index": 2.136, "bulk_modulus_gpa": 112.537, "shear_modulus_gpa": 50.094, "electronic_dielectric_constant": 4.315, "hse06_gap_between_levels_at_gamma_ev": 2.141, "failures": [], "structure_from_the_learned_potential": {"cubic_cell_side_angstrom": 10.766, "positions_angstrom": {"In": [[3.473, 10.45, 9.562], [7.354, 0.516, 10.71], [4.282, 1.75, 1.542], [8.448, 0.228, 5.071], [1.915, 6.57, 4.5], [7.076, 5.327, 6.228], [8.981, 8.05, 7.394], [6.7, 7.297, 9.464], [9.982, 1.566, 1.932], [9.518, 4.937, 8.965], [6.697, 8.269, 4.82], [9.778, 4.182, 4.862]], "O": [[5.399, 4.058, 5.956], [9.689, 5.575, 3.212], [7.305, 9.733, 1.295], [8.333, 9.215, 3.851], [2.355, 10.68, 4.846], [2.795, 3.057, 2.756], [3.328, 6.51, 0.473], [5.336, 2.739, 3.162], [10.453, 5.217, 0.362], [8.36, 1.388, 3.363], [5.621, 6.862, 5.914], [2.895, 8.747, 8.371], [4.98, 4.528, 0.08], [6.798, 5.015, 2.102], [0.628, 8.176, 10.508], [2.283, 6.124, 8.103], [8.338, 6.915, 5.292], [0.283, 7.961, 4.724], [10.553, 10.764, 5.111], [9.451, 0.202, 0.417], [2.409, 8.518, 3.121], [2.847, 4.938, 5.44], [3.184, 3.523, 8.147], [7.766, 9.519, 6.494], [2.265, 4.183, 10.684], [4.929, 6.233, 8.604], [3.119, 8.0, 5.592], [7.762, 5.443, 10.345], [4.158, 5.656, 3.261], [0.282, 3.22, 3.391], [0.042, 9.307, 7.565], [10.674, 8.75, 2.185], [8.722, 4.068, 7.022], [5.832, 7.503, 0.575], [7.772, 3.946, 4.596], [5.34, 9.773, 5.56], [0.476, 3.668, 8.493], [5.244, 8.275, 3.165], [0.955, 0.666, 2.764], [3.141, 1.521, 10.594], [4.479, 10.752, 2.682], [3.266, 9.212, 0.607], [7.353, 0.597, 8.695], [9.313, 1.232, 6.849], [6.108, 3.206, 8.432], [4.422, 0.687, 7.846], [1.485, 6.1, 2.423], [0.388, 5.359, 5.78], [8.74, 3.345, 1.621], [3.576, 2.299, 5.295], [5.278, 10.692, 10.666], [5.568, 8.778, 8.277], [10.381, 6.679, 8.168], [0.533, 2.547, 0.67], [7.738, 6.421, 7.911], [8.509, 2.998, 9.568], [1.486, 0.801, 8.621], [0.993, 2.376, 6.038], [8.443, 8.529, 9.619], [6.603, 1.481, 6.325], [8.542, 7.36, 1.721], [6.417, 2.221, 0.855]], "Sn": [[7.93, 2.324, 7.729], [1.798, 1.902, 4.199], [7.245, 3.037, 2.913], [3.896, 9.49, 4.236], [5.07, 5.977, 1.58], [4.253, 7.577, 7.216], [1.605, 2.492, 9.744], [0.833, 9.696, 3.789], [5.285, 9.326, 1.378], [4.708, 2.51, 7.043], [1.934, 7.811, 1.229], [8.753, 5.387, 1.409], [3.495, 5.272, 9.578], [0.385, 0.507, 6.986], [9.195, 8.97, 0.665], [6.144, 10.457, 7.348], [1.086, 4.264, 1.637], [9.411, 7.513, 3.639], [1.62, 4.305, 6.94], [1.114, 7.88, 8.574], [6.728, 3.7, 10.289], [4.217, 3.971, 4.298]]}}, "structure_relaxed_by_dft": {"cubic_cell_side_angstrom": 10.748, "positions_angstrom": {"In": [[3.469, 10.436, 9.55], [7.357, 0.53, 10.694], [4.276, 1.749, 1.533], [8.409, 0.236, 5.061], [1.906, 6.554, 4.497], [7.06, 5.314, 6.222], [8.98, 8.026, 7.353], [6.695, 7.287, 9.439], [9.968, 1.56, 1.939], [9.5, 4.929, 8.952], [6.682, 8.249, 4.802], [9.763, 4.165, 4.865]], "O": [[5.385, 4.053, 5.945], [9.693, 5.56, 3.209], [7.303, 9.716, 1.294], [8.32, 9.203, 3.841], [2.344, 10.658, 4.856], [2.784, 3.065, 2.741], [3.319, 6.499, 0.467], [5.321, 2.74, 3.151], [10.442, 5.223, 0.36], [8.332, 1.386, 3.351], [5.609, 6.853, 5.91], [2.89, 8.737, 8.364], [4.971, 4.514, 0.1], [6.79, 5.029, 2.119], [0.622, 8.164, 10.491], [2.298, 6.123, 8.077], [8.326, 6.892, 5.277], [0.278, 7.951, 4.726], [10.515, 0.006, 5.086], [9.453, 0.203, 0.411], [2.405, 8.508, 3.117], [2.838, 4.92, 5.432], [3.18, 3.514, 8.14], [7.752, 9.493, 6.48], [2.253, 4.179, 10.664], [4.934, 6.199, 8.59], [3.106, 7.982, 5.588], [7.747, 5.433, 10.328], [4.15, 5.652, 3.266], [0.275, 3.2, 3.392], [0.051, 9.291, 7.535], [10.659, 8.737, 2.178], [8.709, 4.054, 7.013], [5.819, 7.499, 0.564], [7.755, 3.936, 4.592], [5.341, 9.771, 5.531], [0.468, 3.665, 8.482], [5.231, 8.237, 3.148], [0.974, 0.657, 2.748], [3.129, 1.523, 10.576], [4.474, 10.736, 2.687], [3.265, 9.197, 0.605], [7.332, 0.587, 8.677], [9.301, 1.227, 6.843], [6.092, 3.206, 8.416], [4.406, 0.679, 7.828], [1.49, 6.096, 2.421], [0.38, 5.361, 5.777], [8.724, 3.345, 1.612], [3.57, 2.283, 5.28], [5.273, 10.696, 10.651], [5.544, 8.754, 8.263], [10.374, 6.661, 8.155], [0.513, 2.547, 0.666], [7.737, 6.407, 7.891], [8.494, 2.973, 9.561], [1.466, 0.801, 8.608], [0.993, 2.376, 6.023], [8.443, 8.509, 9.597], [6.591, 1.473, 6.305], [8.529, 7.348, 1.716], [6.407, 2.222, 0.861]], "Sn": [[7.916, 2.315, 7.717], [1.8, 1.896, 4.185], [7.229, 3.041, 2.904], [3.885, 9.468, 4.229], [5.063, 5.987, 1.589], [4.228, 7.538, 7.214], [1.588, 2.486, 9.732], [0.827, 9.679, 3.784], [5.287, 9.318, 1.373], [4.693, 2.503, 7.03], [1.933, 7.802, 1.228], [8.744, 5.381, 1.409], [3.496, 5.251, 9.565], [0.389, 0.507, 6.958], [9.185, 8.956, 0.658], [6.126, 10.427, 7.333], [1.087, 4.26, 1.64], [9.395, 7.497, 3.632], [1.613, 4.301, 6.932], [1.112, 7.87, 8.561], [6.716, 3.692, 10.272], [4.207, 3.964, 4.29]]}}, "run_times": ["r²SCAN response to a field in our DFT code, 4 runs (96 to 99 atoms): 30 to 32 s each on one H100."]}